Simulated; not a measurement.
{"formula": "Lu2CoB6", "space_group": "Pbam", "property": "Bader charges", "method": {"name": "r²SCAN, with Bader's analysis of the density", "program": "our DFT code", "known_error": "In our tests on over 100 crystals, our DFT code's and VASP's mean charges of an element differed by 0.01 e in the median, and by about 0.3 e at most, in perchlorates, where our DFT code's match a calculation with all the electrons."}, "notes": ["Sites are numbered by element in the order of the structure's list, and are given only where an element's atoms differ by 0.05 e or more.", "A Bader charge is not an oxidation state: in a salt it's usually smaller, and in an alloy it also counts how the atoms share the space.", "Our own script averages the atoms' charges, and gives any maximum of the density on a bond between two like atoms of a non-metal or metalloid to those atoms.", "Electrons between the atoms, as in an electride, count as an atom's unless the density has a maximum there.", "The remaining notes are on the crystal's structure and ground state.", "r²SCAN can give a metal moments that are too large, or that the real one lacks, and can choose the wrong order."], "structure": {"cell": {"a": 8.957, "b": 11.308, "c": 3.481}, "sites": [["Lu", "4g", 0.0566, 0.1299, 0], ["Lu", "4g", 0.1757, 0.415, 0], ["Co", "4g", 0.14, 0.6798, 0], ["B", "4h", 0.0154, 0.2888, 0.5], ["B", "4h", 0.0531, 0.5662, 0.5], ["B", "4h", 0.1058, 0.9714, 0.5], ["B", "4h", 0.1338, 0.8162, 0.5], ["B", "4h", 0.2066, 0.2369, 0.5], ["B", "4h", 0.2524, 0.0818, 0.5]], "relaxed_in": "r²SCAN", "starting_structure": "a measured one from the Crystallography Open Database"}, "values": {"mean_charges_e": {"Lu": 1.7, "Co": 0.26, "B": -0.61}, "charges_of_unlike_sites_e": {"Lu1": 1.62, "Lu2": 1.77, "B1": -0.6, "B2": -0.52, "B3": -0.81, "B4": -0.55, "B5": -0.58, "B6": -0.6}, "mean_basin_volumes_Å3": {"Lu": 11.8, "Co": 10.5, "B": 9.0}}, "ground_state": {"method": "r²SCAN", "program": "our DFT code", "energy_above_hull_meV_per_atom": 0, "magnetic_order": "ferromagnetic"}, "run_times": {"this_property": ["Our DFT code, r²SCAN single point with Bader charges (36 atoms, 252 k-points, spin-polarised): 2.9 min on 16 vCPUs (AMD EPYC)."]}}